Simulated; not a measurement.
{"formula": "C16H14O7", "space_group": "P-1", "property": "refractive index and optical absorption", "method": {"name": "r²SCAN+rVV10 by independent particles, moved to HSE06's gap, without excitons, local fields, phonons or spin–orbit coupling", "program": "dft", "known_error": "In our tests on three crystals of molecules or rare-gas atoms the refractive index was 6 to 9% too high, partly because their relaxed cells are denser than the measured ones."}, "notes": ["Local fields, which are strong in a molecule or a molecular ion, would lower the index most along its bonds, and can halve the birefringence, though they hardly changed a carbonate's.", "The onsets rest on HSE06's gap, which is too narrow in such crystals, and leave out excitons, which lower a real edge and so take back much of that error, or reverse it. In our two tests, that gap lay 0.3 and 0.4 eV above the measured edge of absorption.", "Coordinates of k are in the reciprocal axes of the conventional cell."], "caution": "The crystal's structure or ground state is in some doubt; see the notes after the results.", "values": {"refractive_index_at_long_wavelengths": 1.83, "electronic_permittivity": 3.36, "refractive_index_at_589_nm": 2.05, "refractive_index_at_589_nm_by_polarisation": {"at 11° from a": 1.55, "at 30° from b": 1.89, "at 47° from c": 2.57}, "birefringence_at_long_wavelengths": 0.588, "birefringence_at_589_nm": 1.019, "abbe_number": null, "onset_of_direct_absorption_at_1_per_μm_eV": 2.6, "onset_above_band_gap_eV": 0.03, "onset_of_direct_absorption_at_10_per_μm_eV": 2.61, "direct_absorption_at_589_nm_per_μm": 0, "efficiency_of_an_ideal_solar_cell_0.5_μm_thick_by_direct_absorption_percent": 6.9}, "structure": {"cell": {"a": 6.548, "b": 9.265, "c": 12.144, "alpha": 78.4, "beta": 78.66, "gamma": 89.45}, "sites": [["C", "2i", 0.0177, 0.3244, 0.091], ["C", "2i", 0.0313, 0.9286, 0.8171], ["C", "2i", 0.0267, 0.0764, 0.8283], ["C", "2i", 0.0914, 0.8935, 0.7089], ["C", "2i", 0.083, 0.1874, 0.733], ["C", "2i", 0.1456, 0.006, 0.6135], ["C", "2i", 0.1444, 0.1543, 0.6234], ["C", "2i", 0.2172, 0.2696, 0.524], ["C", "2i", 0.23, 0.4176, 0.5218], ["C", "2i", 0.3106, 0.5154, 0.4178], ["C", "2i", 0.3195, 0.6755, 0.4224], ["C", "2i", 0.3683, 0.3081, 0.3215], ["C", "2i", 0.3789, 0.4634, 0.319], ["C", "2i", 0.4035, 0.9166, 0.3136], ["C", "2i", 0.443, 0.7027, 0.0321], ["C", "2i", 0.4845, 0.5533, 0.206], ["H", "2i", -0.0174, 0.1013, 0.913], ["H", "2i", 0.0698, 0.3833, 0.0031], ["H", "2i", 0.1245, 0.3495, 0.1437], ["H", "2i", 0.0826, 0.3001, 0.7448], ["H", "2i", 0.0985, 0.7807, 0.6976], ["H", "2i", 0.1402, 0.6461, 0.8741], ["H", "2i", 0.1815, 0.4611, 0.5986], ["H", "2i", 0.1925, 0.9769, 0.5306], ["H", "2i", 0.2473, 0.9573, 0.3149], ["H", "2i", 0.3144, 0.7585, 0.9991], ["H", "2i", 0.4638, 0.9431, 0.3845], ["H", "2i", 0.506, 0.9625, 0.2326], ["H", "2i", 0.4791, 0.3647, 0.0263], ["H", "2i", 0.4448, 0.2187, 0.9557], ["O", "2i", 0.0245, 0.1717, 0.0847], ["O", "2i", 0.2598, 0.7211, 0.5098], ["O", "2i", 0.282, 0.2189, 0.4263], ["O", "2i", 0.3277, 0.4344, 0.8234], ["O", "2i", 0.3502, 0.6106, 0.1412], ["O", "2i", 0.3989, 0.7589, 0.321], ["O", "2i", 0.4245, 0.2479, 0.2411]], "relaxed_in": "r²SCAN+rVV10", "starting_structure": "a measured one from the Crystallography Open Database"}, "ground_state": {"method": "r²SCAN+rVV10", "program": "dft", "energy_above_hull_meV_per_atom": 260, "magnetic_order": "none"}, "notes_on_the_results": {"notes": ["Every transition is moved up by 0.62 eV, which makes the least direct gap 2.60 eV, as in HSE06. The band gap in HSE06 is 2.57 eV, and without phonons nothing is absorbed between the two.", "The transition across r²SCAN+rVV10's least direct gap, at a point near k = (0.39, 0.26, 0.68), is forbidden or nearly so: its Kane energy 2|p|²/m is under 0.01 eV. The first transition at that point whose mean Kane energy is 1 eV or more lies 0.15 eV higher. But absorption is strong just above that gap, so the transition across the least direct gap doesn't describe the edge.", "Some polarisation reaches 1 per μm at 2.60 eV, and at 2.69 eV all of them do, a spread of 0.09 eV. The first polarisation lies at 52° from b and the last at 43° from b, 85° apart.", "Up to 10 eV, the mean ε₂, smoothed by 0.1 eV, has 5 peaks, of which the lowest in energy and the most prominent are 6.6 at 2.8 eV, 2.1 at 4.1 eV, 2.9 at 6.0 eV and 2.1 at 7.4 eV.", "The mean index rises by 0.6883 from 656 to 486 nm, for an Abbe number of 1.5, which doesn't count, since the crystal absorbs at or near those wavelengths.", "Sunlight (AM1.5G) offers 5.4 mA/cm² above the band gap of 2.57 eV, of which a film 500 nm thick on a mirror, with no reflection at its front, absorbs 3.3. With only the radiative loss of a perfect absorber with that gap, a film's efficiency would be 6.9%.", "The remaining notes are on the crystal's structure and ground state.", "Its volume ends 9% smaller than in the measured structure from which it began. The calculation leaves out thermal and zero-point expansion.", "In our tests on crystals of molecules, so narrow a gap in r²SCAN+rVV10 was typically 25 to 40% narrower than HSE06's, which may itself be too narrow."]}, "run_times": {"this_property": ["HSE06 single point with band energies (74 atoms, 12 k-points, bands at 6 k-points): 74 s on 32 vCPUs (Intel Xeon).", "r²SCAN+rVV10 single point with independent-particle optics (74 atoms, 24 k-points, 12-point k-mesh for the optics, 294 bands, k·p interpolation between the k-points): 39 s on 16 vCPUs (AMD EPYC).", "r²SCAN+rVV10 single point with independent-particle optics (74 atoms, 24 k-points, 1 k-point for the optics, 95 empty bands): 32 s on 16 vCPUs (AMD EPYC).", "Together these used 58 vCPU-minutes."]}}